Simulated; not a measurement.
{"conductor": "Nb (bcc)", "space_group": "Im-3m (229)", "shape": "a free-standing (110) film", "atoms_in_the_bare_cut's_repeat": "Nb5", "nominal_thickness_nm_at_r²SCAN's_lattice": 1.17, "series": ["The (110) films of Nb (bcc)", "Conductors' bare films of about 1.15 nm in thickness"], "about": "The ballistic conductance counts the channels that are open along the current, with the atoms at rest. It's the most that this perfect periodic structure could pass, with ideal contacts, and isn't a resistivity: a real line conducts far less once it's longer than a mean free path, and roughness can scatter its surface's states most.", "method": "Plane-wave PAW DFT in VASP, in r²SCAN, PBEsol, RPBE and PBEsol+SOC, at 450 eV, with the datasets Nb_pv, about 15 Å of vacuum and no dipole correction. The structure is r²SCAN's, and in PBEsol and RPBE it's scaled evenly to that method's own bulk volume, without being relaxed again. PBEsol+SOC adds spin–orbit coupling to PBEsol's converged potential, without further self-consistency. The self-consistent run, which gives the work function, has a Gaussian smearing of 0.06 eV, and k-points that span 60 Å or more. In its fixed potential we took the bands and their slopes at 2376 k-points in r²SCAN, on a mesh that is 3 times as fine near the Fermi level. Our own script then continued each level linearly across its cell of that mesh, found the chemical potential at 300 K, and averaged the number of open channels over the electrons' energies. The bulk's values are calculated likewise, along the same direction. The nominal thickness is that of a layer that holds the conductor's atoms at the bulk's mean volume for an atom. The excess energy is at 0 K, over as much of the bulk crystal as its atoms make. 1 fΩ m² is 10⁻¹⁵ Ω m², and one quantum is 77.5 µS.", "structure_found_by": "It's a flat cut through the crystal. It keeps r²SCAN's bulk lattice along its plane, in the shortest repeat. PBEsol relaxed all its atoms, both as cut and from a shaken start with no symmetry. The shaken one ended no lower, to within 4 meV, so r²SCAN then relaxed the other. Longer repeats and other packings weren't searched, so it needn't be the lowest form, and a real film might reconstruct or break up. r²SCAN's relaxation has 0.1 eV of smearing, and k-points that span 40 Å or more. With those it also tried a start with parallel moments and one with mixed signs. No moment of 0.1 μB stayed that lowers the cell by 3 meV, so the final runs start with no spin.", "tests": "Our sums gave free electrons' exact conductance within 1% in one, two and three dimensions, but they can miscount at a node or a small gap, usually upwards, unless the mesh there is very fine. Several metals' bulk conductances are within about 1% of those that a second code, our DFT code, gave by another method, and CoSi's and CuAl2's within 3%. A finer mesh moved most tested bulks' by at most about 1%. In seven films, of Cu, Ru, Mo, NiAl, MoP, CoSi and NbAs, a cutoff of 600 eV, 5 Å more vacuum, denser k-points or a finer mesh for the bands moved r²SCAN's conductance by at most 1.1%, its excess energy by 0.4% and its work function by 0.03 eV (0.7%). ", "lab_check": "The conductance hasn't been checked against measurements. The work functions missed our check, on 24 clean faces of ten elements, in films of 1.5 nm or more, against Derry, Kern and Worth's recommended values (as arXiv:1902.07811 quotes them). On average r²SCAN's were 0.28 eV (5.9%) off, PBEsol's 0.20 eV (4.2%) and RPBE's 0.41 eV (8.7%), mostly too low, where our mark was 5%. Their changes between faces were 38 to 43% off, against a mark of 35%, though about 89% had the right sign.", "results": {"r²SCAN": {"ballistic_conductance_along": {"[1-1-1]": {"in_quanta_of_2e2_over_h_per_nm_of_width": 20.7, "per_area_of_the_cross_section_per_fOhm_m2": 1.37, "the_bulk's_per_fOhm_m2": 1.85, "over_the_bulk's": 0.739, "quanta_with_the_chemical_potential_shifted_by_eV": {"-0.2": 23.3, "-0.1": 22.0, "+0.1": 19.4, "+0.2": 18.5}, "conductivity_over_the_bulk's_if_all_states_had_one_lifetime": 0.608}, "[001]": {"in_quanta_of_2e2_over_h_per_nm_of_width": 25.0, "per_area_of_the_cross_section_per_fOhm_m2": 1.65, "the_bulk's_per_fOhm_m2": 1.91, "over_the_bulk's": 0.864, "quanta_with_the_chemical_potential_shifted_by_eV": {"-0.2": 27.8, "-0.1": 26.0, "+0.1": 24.2, "+0.2": 23.2}, "conductivity_over_the_bulk's_if_all_states_had_one_lifetime": 0.805}}, "density_of_states_at_the_chemical_potential_per_eV_and_atom_of_the_conductor": 1.29, "the_bulk's_density_of_states": 1.43, "work_function_eV": 4.59, "excess_energy_eV_per_atom": 0.428, "excess_energy_per_nominal_surface_J_m2": 2.2}, "PBEsol": {"lengths_scaled_by": 0.9894, "ballistic_conductance_along": {"[1-1-1]": {"in_quanta_of_2e2_over_h_per_nm_of_width": 20.8, "per_area_of_the_cross_section_per_fOhm_m2": 1.39, "the_bulk's_per_fOhm_m2": 1.92, "over_the_bulk's": 0.723, "quanta_with_the_chemical_potential_shifted_by_eV": {"-0.2": 23.8, "-0.1": 23.0, "+0.1": 19.5, "+0.2": 19.1}, "conductivity_over_the_bulk's_if_all_states_had_one_lifetime": 0.601}, "[001]": {"in_quanta_of_2e2_over_h_per_nm_of_width": 25.1, "per_area_of_the_cross_section_per_fOhm_m2": 1.67, "the_bulk's_per_fOhm_m2": 1.98, "over_the_bulk's": 0.847, "quanta_with_the_chemical_potential_shifted_by_eV": {"-0.2": 27.9, "-0.1": 26.7, "+0.1": 24.5, "+0.2": 23.4}, "conductivity_over_the_bulk's_if_all_states_had_one_lifetime": 0.792}}, "density_of_states_at_the_chemical_potential_per_eV_and_atom_of_the_conductor": 1.31, "the_bulk's_density_of_states": 1.44, "work_function_eV": 4.62, "excess_energy_eV_per_atom": 0.438, "excess_energy_per_nominal_surface_J_m2": 2.3}, "RPBE": {"lengths_scaled_by": 1.0061, "ballistic_conductance_along": {"[1-1-1]": {"in_quanta_of_2e2_over_h_per_nm_of_width": 20.6, "per_area_of_the_cross_section_per_fOhm_m2": 1.35, "the_bulk's_per_fOhm_m2": 1.84, "over_the_bulk's": 0.736, "quanta_with_the_chemical_potential_shifted_by_eV": {"-0.2": 23.2, "-0.1": 22.1, "+0.1": 19.2, "+0.2": 18.4}, "conductivity_over_the_bulk's_if_all_states_had_one_lifetime": 0.606}, "[001]": {"in_quanta_of_2e2_over_h_per_nm_of_width": 24.8, "per_area_of_the_cross_section_per_fOhm_m2": 1.63, "the_bulk's_per_fOhm_m2": 1.89, "over_the_bulk's": 0.859, "quanta_with_the_chemical_potential_shifted_by_eV": {"-0.2": 27.5, "-0.1": 25.8, "+0.1": 24.1, "+0.2": 22.8}, "conductivity_over_the_bulk's_if_all_states_had_one_lifetime": 0.799}}, "density_of_states_at_the_chemical_potential_per_eV_and_atom_of_the_conductor": 1.39, "the_bulk's_density_of_states": 1.55, "work_function_eV": 4.38, "excess_energy_eV_per_atom": 0.379, "excess_energy_per_nominal_surface_J_m2": 1.92}, "PBEsol+SOC": {"lengths_scaled_by": 0.9894, "ballistic_conductance_along": {"[1-1-1]": {"in_quanta_of_2e2_over_h_per_nm_of_width": 20.6, "per_area_of_the_cross_section_per_fOhm_m2": 1.37, "the_bulk's_per_fOhm_m2": 1.92, "over_the_bulk's": 0.717, "quanta_with_the_chemical_potential_shifted_by_eV": {"-0.2": 23.6, "-0.1": 22.8, "+0.1": 19.3, "+0.2": 18.8}, "conductivity_over_the_bulk's_if_all_states_had_one_lifetime": 0.592}, "[001]": {"in_quanta_of_2e2_over_h_per_nm_of_width": 25.0, "per_area_of_the_cross_section_per_fOhm_m2": 1.67, "the_bulk's_per_fOhm_m2": 1.97, "over_the_bulk's": 0.845, "quanta_with_the_chemical_potential_shifted_by_eV": {"-0.2": 27.8, "-0.1": 26.6, "+0.1": 24.4, "+0.2": 23.1}, "conductivity_over_the_bulk's_if_all_states_had_one_lifetime": 0.786}}, "density_of_states_at_the_chemical_potential_per_eV_and_atom_of_the_conductor": 1.32, "the_bulk's_density_of_states": 1.45}}, "agreement_on_the_conductance_per_area": {"[1-1-1]": {"range_across_methods_as_percent_of_their_mean": 3, "it_is": "below the bulk's in every method"}, "[001]": {"range_across_methods_as_percent_of_their_mean": 3, "it_is": "below the bulk's in every method"}}, "inside_the_film": {"about": "In r²SCAN. The shares of the conductance along [1-1-1] weigh each state by its projections on the atoms' spheres, which favour d orbitals.", "layers": 5, "spacings_of_the_top_layers_in_the_bulk_and_here_A": [[2.347, 2.241], [2.348, 2.34], [2.348, 2.34]], "percent_of_the_conductance_by_layer_from_the_top": [["Nb", 22.1], ["Nb", 17.2], ["Nb", 21.5], ["Nb", 17.2], ["Nb", 22.1]]}, "structure_in_r²SCAN": {"repeat_A": [[2.8751, 0.0, 0.0], [-0.9584, 2.7107, 0.0]], "currents'_directions": {"[1-1-1]": [1.0, 0.0, 0.0], "[001]": [0.577, 0.816, 0.0]}, "atoms_A": [["Nb", 0.0, 0.0, 7.619], ["Nb", 0.958, 1.355, 9.86], ["Nb", 0.0, 0.0, 12.2], ["Nb", 0.958, 1.355, 14.54], ["Nb", 0.0, 0.0, 16.781]]}, "run_times": ["r²SCAN relaxation of a bulk crystal, in VASP, 2 runs (1 atoms): 17 to 34 s each on 16 vCPUs (AMD EPYC).", "r²SCAN bands of a bulk crystal, in VASP (1 atoms): 292 s on 16 vCPUs (Intel Xeon).", "PBEsol relaxation of a bulk crystal, in VASP, 2 runs (1 atoms): 4 to 11 s each on 16 vCPUs (AMD EPYC).", "PBEsol bands of a bulk crystal, in VASP (1 atoms): 96 s on 16 vCPUs (AMD EPYC).", "RPBE relaxation of a bulk crystal, in VASP, 2 runs (1 atoms): 6 to 15 s each on 16 vCPUs (AMD EPYC, Intel Xeon).", "RPBE bands of a bulk crystal, in VASP (1 atoms): 129 s on 16 vCPUs (AMD EPYC).", "PBEsol bands with spin–orbit coupling of a bulk crystal, in VASP (1 atoms): 426 s on 16 vCPUs (AMD EPYC).", "PBEsol relaxation of a film, in VASP, 2 runs (5 atoms): 106 to 175 s each on 16 vCPUs (Intel Xeon).", "r²SCAN relaxation of a film, in VASP (5 atoms): 284 s on 16 vCPUs (AMD EPYC).", "r²SCAN single point of a film, in VASP, 2 runs (5 atoms): 797 to 850 s each on 16 vCPUs (AMD EPYC, Intel Xeon).", "r²SCAN bands of a film, in VASP (5 atoms): 5,090 s on 16 vCPUs (Intel Xeon).", "r²SCAN single point of a bulk crystal, in VASP (1 atoms): 78 s on 16 vCPUs (AMD EPYC).", "PBEsol bands of a film, in VASP (5 atoms): 1,895 s on 16 vCPUs (Intel Xeon).", "PBEsol single point of a bulk crystal, in VASP (1 atoms): 40 s on 16 vCPUs (Intel Xeon).", "RPBE bands of a film, in VASP (5 atoms): 2,547 s on 16 vCPUs (Intel Xeon).", "RPBE single point of a bulk crystal, in VASP (1 atoms): 26 s on 16 vCPUs (AMD EPYC).", "PBEsol bands with spin–orbit coupling of a film, in VASP (5 atoms): 10,973 s on 16 vCPUs (AMD EPYC)."]}